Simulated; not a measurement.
{"formula": "Bi2Ge3S6", "space_group": "C2/m", "property": "lattice thermal conductivity", "of": {"temperature_K": 300}, "method": {"name": "harmonic phonons by finite displacements in r²SCAN", "program": "Our DFT code for the forces and phonopy 4.13 for the interpolation, with our own scripts for the force constants and sums", "known_error": "In our tests of r²SCAN, 11 of 136 crystals with a measured structure had an imaginary mode, and in 7 crystals whose lowest mode was at 20i to 73i cm⁻¹, VASP's lay within 9 cm⁻¹ of it."}, "notes": ["Wavevectors q are in the reciprocal axes of the conventional cell.", "The vibrations are calculated without spin–orbit coupling, which can shift them with such heavy atoms.", "The remaining notes are on the crystal's structure and ground state.", "The ground state's two gaps alone don't show whether spin–orbit coupling has inverted the bands.", "Without spin–orbit coupling, the gap in r²SCAN of a compound of Pb, Bi or Po can be far wider than the real one, as it is in PbTe and Bi₂Te₃.", "With spin–orbit coupling a gap in r²SCAN is usually too narrow, unless the bands are inverted, so it needn't be nearer the real one than the gap without."], "values": {"conductivity_W_per_m_K": null}, "structure": {"cell": {"a": 13.635, "b": 3.889, "c": 20.091, "beta": 91.48}, "sites": [["Bi", "4i", 0.1112, 0, 0.3773], ["Bi", "4i", 0.3577, 0, 0.0502], ["Ge", "4i", 0.0734, 0, 0.1273], ["Ge", "4i", 0.2113, 0, 0.7411], ["Ge", "4i", 0.3851, 0, 0.4411], ["S", "2a", 0, 0, 0], ["S", "2c", 0, 0, 0.5], ["S", "4i", 0.1702, 0, 0.2505], ["S", "4i", 0.2244, 0, 0.6186], ["S", "4i", 0.2635, 0, 0.9087], ["S", "4i", 0.4813, 0, 0.343], ["S", "4i", 0.4697, 0, 0.1617]], "relaxed_in": "r²SCAN", "starting_structure": "a guess, made by putting other elements into another crystal's structure, and relaxing or resizing it with learned potentials"}, "ground_state": {"method": "r²SCAN", "program": "our DFT code", "energy_above_hull_meV_per_atom": 99, "magnetic_order": "none"}, "notes_on_the_results": {"notes": ["No conductivity was calculated, since the Boltzmann equation needs every phonon to be real.", "There are imaginary modes at 6 of the 6 wavevectors that were calculated. The lowest calculated mode is 92i cm⁻¹ at q = (1/2, 1/2, 0). It has 66% of its kinetic energy on Ge and 33% on S. So the crystal would distort at 0 K, unless zero-point motion prevents it. Heat can make such a structure stable, which harmonic phonons can't show."]}, "run_times": {"this_property": ["Our DFT code, r²SCAN single point, 186 runs: from 31 s (22 atoms, 128 k-points) to 3.4 min (44 atoms, 64 k-points) on 16 vCPUs (AMD EPYC), summing to 5.2 h.", "Our DFT code, r²SCAN DFPT permittivity and Born charges with their ground state (22 atoms, 80 k-points, 270-point k-mesh for the density and further k-points of its own for the field's response): 3.6 min on 16 vCPUs (AMD EPYC).", "phonopy, phonon spectrum and thermal properties from given force constants (22 atoms): 7 s on 4 vCPUs (AMD EPYC).", "phonopy, phonon density of states from given force constants (22 atoms): 4 s on 4 vCPUs (AMD EPYC).", "Together these used 84 vCPU-hours."]}}